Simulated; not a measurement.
{"formula": "Zn2TiO4", "space_group": "P4_322", "property": "barrier to an ion's migration", "of": {"ion": "Zn", "charge": 2, "mechanism": "interstitial", "path": "the easiest"}, "method": {"name": "r²SCAN in a supercell, on paths from nudged elastic bands in the learned potential PET-MAD", "program": "The DFT code, with UPET 0.3.1 and ASE 3.30 for the paths", "known_error": "For insulators' own interstitials we have compared only four barriers with measurements, and plain r²SCAN was 0.2 to 0.4 eV too low for F in three fluorites, and 0.06 for Ag in AgBr."}, "notes": ["The barrier is the least energy, above the lowest form of one isolated interstitial, at which the hops that were found join into an endless path. The energy to make the interstitial, its binding to other defects, and zero-point motion are left out.", "The supercell has 56 atoms and repeats every 8.5 Å, with the crystal's lattice held. The interstitial is made by adding Zn²⁺, against a uniform background charge, so no polaron goes with it.", "The potential's own figures, the hops' lengths and the size corrections come from structures that the learned potential PET-MAD relaxed and DFT didn't. The potential was trained on r²SCAN, and has no notion of charge.", "Each energy has its own size correction, for the strain between the defect and its periodic copies, which the potential finds in a cell of 280 atoms.", "An element's sites are numbered in the order in which the structure lists them.", "The search follows a limited number of forms and hops, and can miss a lower path.", "Fixed settings of the search for hops, unless a run says otherwise: BFGS relaxes the defect's forms to 0.015 eV/Å or for 150 steps, whichever comes first. Each hop is first relaxed halfway along, in up to 5 of the roomiest ways past the atoms in between. Only hops that may bear on a barrier, and a few more, get a band, by one of those ways. Another way gets one only if its middle lies below that band's top, so a lower way can be missed. A band starts with 5 to 9 images between its ends, and has springs of 1 eV/Å² and the improved tangent. FIRE moves it to 0.3 eV/Å or for 25 steps, and then, with its top image climbing and looser limits for the others, to 0.04 eV/Å or for 80 steps. A band that passes a resting place is split there. A top image that hasn't settled is then moved on its own, by BFGS. A hop is given up if its ends relax to other places, if over 0.12 eV/Å is left on its top image, or if an atom jumps over 2.2 Å between images. In a larger cell BFGS relaxes each form and saddle to 0.01 eV/Å or for 110 steps, with a saddle kept from moving along its band. Any band still running 120 minutes into the search is stopped, and so is any relaxation at 180 minutes.", "Fixed settings of DFT's correction of a hop: it takes up to 10 quasi-Newton steps, which start from the potential's force constants and move no atom over 0.2 Å. They end once the next is predicted to change the energy by under 0.02 eV, or 0.06 after the last that is allowed, and that change is added. A saddle whose first forces reach 0.15 eV/Å (rms) is also tested by a step off it, if any step is left.", "The remaining notes are on the crystal's structure and ground state.", "The gap in r²SCAN is typically 20 to 30% too narrow, by our tests."], "values": {"barrier_eV": 0.24, "path_crosses_the_crystal": "along c", "hops_calculated_in_DFT": [{"between": "form B and form B", "atoms_move_by_Å": [1.38, 1.38, 0.86], "saddle_above_the_lowest_form_eV": 0.22}, {"between": "form B and form B", "atoms_move_by_Å": [1.39, 1.39, 1.05], "saddle_above_the_lowest_form_eV": 0.24}, {"between": "form A and form A", "atoms_move_by_Å": [1.38, 1.37, 1.08], "saddle_above_the_lowest_form_eV": 0.27}], "energy_above_the_lowest_form_eV": {"form A": 0.0, "form B": 0.04, "form D": 0.1}, "neighbours_of_the_ion_that_moves_farthest": {"at_the_limiting_saddle": "3 O at 1.84 to 1.95 Å and 2 Zn at 2.54 to 2.85 Å", "nearest_other_atom_there": "O at 2.57 Å", "nearest_O_there_had_they_not_moved": "1.71 to 2.00 Å", "nearest_O_when_it_is_on_its_lattice_site": "4 at 1.97 Å"}, "size_correction_in_the_barrier_eV": 0.05, "by_the_learned_potential_alone": {"barrier_eV": 0.32, "energies_along_the_limiting_hop_without_size_correction_eV": [0.03, 0.11, 0.22, 0.27, 0.23, 0.11, 0.03], "limiting_hop_bows_by_Å": 0.0}}, "structure": {"cell": {"a": 5.999, "c": 8.38}, "sites": [["Zn", "4a", 0, 0.2432, 0], ["Zn", "4c", 0.2534, 0.2534, 0.625], ["Ti", "4b", 0.5, 0.2376, 0], ["O", "8d", 0.0244, 0.2646, 0.2503], ["O", "8d", 0.265, 0.4844, 0.0168]], "relaxed_in": "r²SCAN", "starting_structure": "a measured one from the Crystallography Open Database"}, "ground_state": {"method": "r²SCAN", "program": "dft", "energy_above_hull_meV_per_atom": 13, "magnetic_order": "none"}, "notes_on_the_results": {"notes": ["As the potential relaxes it, without DFT, the interstitial can rest in several forms. Form A is a pair of Zn atoms 2.44 Å apart, in place of one on a site of Zn2. Form B, which is 0.07 eV higher, is a pair of Zn atoms 2.46 Å apart, in place of one on a site of Zn2. Form C, which is 0.18 eV higher, is a pair of Zn atoms 2.47 Å apart, in place of one on a site of Zn2. Form D, which is 0.12 eV higher, is a pair of Zn atoms 2.45 Å apart, in place of one on a site of Zn2. Form E is 0.23 eV higher and F is 0.43 eV higher.", "On the potential's interstitial and saddle, r²SCAN found forces of 0.18 eV/Å (rms). Relaxing them in r²SCAN moved atoms by up to 0.05 Å. That took 1 step for the interstitial and 1 step for the saddle.", "Of 48 candidate hops, the potential has a finished band for 19. With no correction for the cell's size, it has the limiting hop's top at 0.27 eV. The lowest hops that this calculation left to the potential are one from form B to form D, in which 3 atoms move together, by 1.38, 1.38 and 0.86 Å, with its top at 0.31 eV; one from form D to form E, in which 2 atoms move, but not in step, by 1.64 and 1.44 Å, at 0.32 eV; one from form B to form E, in which 2 atoms move, but not in step, by 1.64 and 1.39 Å, at 0.33 eV. Those with no finished band include one from form C to form F, in which 2 atoms move, by 1.38 and 1.34 Å, whose roughly relaxed middle lies at 0.49 eV (though its saddle is probably over 0.66).", "Joining hops into one network in all three directions takes 0.29 eV, by a calculation that rests partly on structures which only the potential relaxed.", "In the supercell the potential has 0.33 eV for the saddle that limits its own easiest path, and on the same structures, with no atom moved, a second potential, PET-OMat, has 0.37 eV."]}, "run_times": {"this_property": ["The learned potential PET-MAD, relaxations and nudged elastic bands for an interstitial's hops, then single points of the smaller cell in PET-OMat (57 atoms, at least 19 paths, minima and saddles relaxed again with 281 atoms): 14 min on 16 vCPUs (Intel Xeon).", "The learned potential PET-MAD, finite-difference Hessian to precondition DFT's steps, 6 runs (57 atoms): 33 to 61 s each on 4 vCPUs (AMD EPYC), summing to 4.1 min.", "r²SCAN single point, 17 runs (57 atoms, 1 k-point, charged cell): 9 to 26 s each on 4 vCPUs, summing to 4.8 min.", "Together these used 4.2 vCPU-hours."]}}